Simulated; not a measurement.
{"formula": "BaIn4Ge2", "space_group": "P4_2/mnm", "property": "plasma frequency and Fermi velocity", "method": {"name": "r²SCAN", "program": "The DFT code and BoltzTraP2 26.3.1", "known_error": "In our tests on 28 metals, its plasma frequencies missed the measured ones by 13% in the median and were mostly too high, most of all in the magnets Fe and FeSn, at 1.7 and 2.6 times the measured."}, "notes": ["BoltzTraP2 interpolated the bands from 972 irreducible k-points. The sums over the Fermi surface are at 300 K, without spin–orbit coupling. The plasma frequency is Drude's, unscreened. All electrons are taken to have one mean free path λ, which isn't calculated. Correlations that make electrons heavier are left out."], "structure": {"cell": {"a": 8.918, "c": 4.762}, "sites": [["Ba", "2a", 0, 0, 0], ["In", "8i", 0.1626, 0.5813, 0], ["Ge", "4f", 0.2833, 0.2833, 0]], "relaxed_in": "r²SCAN", "starting_structure": "a calculated one from the Alexandria database"}, "values": {"plasma_frequency_eV": 4.04, "rms_fermi_velocity_1e5_m_per_s": 6.21, "resistivity_times_mean_free_path_1e-16_ohm_m2": 20.3, "lowest_plasma_frequency_eV": 3.57, "highest_plasma_frequency_eV": 4.85, "resistivity_times_mean_free_path_along_best_axis_1e-16_ohm_m2": 14.6, "resistivity_times_mean_free_path_along_worst_axis_1e-16_ohm_m2": 25.2}, "ground_state": {"method": "r²SCAN", "program": "dft", "energy_above_hull_meV_per_atom": 138, "magnetic_order": "none"}, "notes_on_the_results": {"notes": ["The plasma frequency is 3.57 eV in the ab plane and 4.85 along c, with a root mean square of 4.04. On their own k-mesh, these sums have 0.44 states per eV and atom at the Fermi level.", "The resistivity times λ is 25.2 × 10⁻¹⁶ Ω m² in the ab plane and 14.6 along c, with a harmonic mean of 20.3."]}, "run_times": {"this_property": ["r²SCAN single point with band energies, 9 runs (14 atoms, 128 k-points): from 17 s (bands at 33 k-points) to 92 s (bands at 972 k-points) on 16 vCPUs (Intel Xeon), summing to 6.8 min.", "BoltzTraP2, band interpolation and Boltzmann transport, 5 runs (14 atoms, 8 bands): from 3 s (33 irreducible k-points) to 13 s (972 irreducible k-points) on 4 vCPUs (AMD EPYC), summing to 35 s.", "Together these used 1.9 vCPU-hours."]}}